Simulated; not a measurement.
{"material": "amorphous Ta₆₉Ti₃₁ oxide", "family": "optical oxide films and glasses", "design": {"base": "Ta", "second": "Ti", "second_percent": 31, "third": null, "third_percent": 0, "fourth": null, "fourth_percent": 0}, "nominal_atomic_percent": {"O": 70.1, "Ta": 20.63, "Ti": 9.27}, "method": "One cell of this glass, which learned potentials quenched from the melt and DFT then relaxed. One cell's values scatter about the glass's. Springs kept the hot anions from pairing. So fast a quench leaves more disorder than a real glass has, and the composition may really crystallise or unmix. VASP then calculated the cells in r²SCAN+rVV10 at one k-point, without spin. A cell counts as relaxed if no force is over 0.15 eV/Å. A learned potential proposes how the ions follow a strain or a field, and directions in which it slides are pinned. That can leave one cell's modulus a fifth too high. The moduli are Voigt's averages, an upper bound. Neighbours are counted within 1.32 times the cation's usual distance to its three nearest anions, and their means are over the cations. The mean bond length averages each kind of bond's median. The formation energy is from the elements' crystals and molecules, whose runs had their own cutoff and k-meshes, with no correction. The electrons' responses are plain r²SCAN's. The spectrum is of independent electrons on a finer mesh, with the empty bands raised by HSE06's shift. Tauc's line is fitted where α is 30,000 to 200,000 per cm, and no gap is given where it ends well below the cells' lowest transitions. The index is at 633 nm, from ε∞ in a finite field, with that spectrum's dispersion.", "check_against_measurements": {"summary": "Against measurements on dense films and bulk glasses of oxides and oxynitrides, this method's mean error, and its root-mean-square error in a change, were: density 1% low and 5% (45 cases); Young's modulus 18% low and 21% (29 cases); index 1% high and 3% (34 cases); dielectric constant κ 3% low and 37% (76 cases); Tauc gap 13% low and 23% (31 cases, and 1 with no value). Over amorphous materials of all sorts, they were 1% high and 2% for 50 bond lengths, and 1% high and 13% for 53 coordination numbers. No formation energy or thermal conductivity was compared.", "properties": {"density": {"bar": "met", "least_change_taken_as_resolved": "12%"}, "Young's modulus": {"bar": "missed, with an error in a change of 21% (23% among films), against a bar of 11% and 64% for predicting no change", "least_change_taken_as_resolved": "26%"}, "refractive index": {"bar": "missed, with an error in a change of 4.1% among films, against a bar of 3.5% and 19% for predicting no change", "least_change_taken_as_resolved": "7%"}, "dielectric constant κ": {"bar": "missed, with an error in a change of 37% (45% among films), against a bar of 15% and 90% for predicting no change", "least_change_taken_as_resolved": "57%"}, "Tauc gap": {"bar": "missed, with an error in a change of 23%, against a bar of 9% and 39% for predicting no change", "least_change_taken_as_resolved": "26%"}, "mean bond length": {"bar": "missed, with an error in a change of 2.7% among films, against a bar of 2% and 22% for predicting no change", "least_change_taken_as_resolved": "4%"}, "mean coordination number": {"bar": "missed, with an error in a change of 13% (15% among films), against a bar of 10% and 69% for predicting no change", "least_change_taken_as_resolved": "17%"}}}, "atoms_in_the_cell": {"O": 68, "Ta": 20, "Ti": 9}, "density_g_per_cm3": 6.699, "youngs_modulus_gpa": 73.558, "mean_coordination": 5.517, "mean_bond_length_angstrom": 1.932, "formation_energy_ev_per_atom": -3.105, "bulk_modulus_gpa": 46.244, "shear_modulus_gpa": 29.783, "failures": [], "structure_from_the_learned_potential": {"cubic_cell_side_angstrom": 10.944, "positions_angstrom": {"O": [[3.666, 4.976, 2.5], [2.061, 6.383, 1.078], [6.65, 10.19, 6.236], [10.321, 10.549, 6.394], [4.62, 7.858, 0.104], [2.719, 9.397, 9.772], [3.211, 8.764, 1.853], [8.811, 5.464, 7.274], [10.821, 1.758, 0.78], [4.885, 5.234, 4.965], [6.969, 4.51, 9.102], [8.262, 6.274, 2.992], [6.356, 7.551, 8.947], [4.634, 8.106, 4.949], [4.232, 10.912, 5.369], [5.135, 10.891, 0.234], [5.68, 7.226, 2.689], [10.498, 6.009, 5.158], [6.943, 10.41, 9.072], [3.79, 0.526, 8.624], [5.768, 2.23, 9.575], [0.905, 5.212, 8.062], [4.711, 8.919, 7.44], [2.25, 4.143, 6.545], [3.772, 2.662, 0.76], [1.044, 9.188, 0.842], [0.975, 7.631, 3.19], [4.845, 5.324, 8.035], [9.492, 1.361, 4.967], [7.467, 1.293, 0.94], [2.289, 0.384, 2.599], [8.333, 8.426, 7.255], [9.306, 7.754, 9.628], [9.61, 2.756, 7.027], [8.567, 4.211, 0.793], [3.55, 3.167, 8.896], [7.15, 2.985, 7.184], [6.316, 3.995, 2.467], [10.743, 10.226, 3.269], [8.966, 2.681, 2.667], [2.383, 7.353, 6.33], [9.025, 10.339, 0.003], [1.286, 3.596, 10.178], [9.493, 8.281, 4.632], [6.877, 9.072, 0.961], [6.687, 1.672, 4.779], [2.256, 1.024, 10.525], [7.208, 6.875, 5.472], [1.332, 1.358, 5.287], [0.197, 10.155, 9.398], [3.164, 6.734, 9.463], [1.115, 1.724, 7.993], [3.583, 2.518, 4.074], [7.884, 10.358, 3.941], [9.742, 8.097, 1.479], [2.041, 5.33, 4.496], [2.306, 9.637, 4.488], [5.175, 5.143, 0.037], [10.775, 7.27, 7.236], [1.496, 3.565, 2.101], [4.653, 3.044, 6.482], [5.339, 10.19, 3.053], [8.85, 2.403, 9.737], [9.798, 4.954, 9.578], [0.759, 7.455, 10.044], [10.654, 5.431, 2.533], [2.085, 10.039, 7.126], [8.211, 4.18, 4.657]], "Ta": [[10.301, 8.936, 10.66], [1.895, 10.812, 8.836], [9.052, 2.363, 0.737], [8.135, 2.597, 5.552], [2.573, 7.906, 10.94], [8.633, 3.894, 8.562], [8.985, 6.975, 6.202], [9.975, 7.167, 3.04], [7.155, 10.631, 0.01], [4.246, 1.326, 10.237], [3.366, 9.011, 6.117], [1.471, 9.486, 2.728], [4.998, 6.415, 9.61], [6.636, 9.09, 7.79], [5.178, 8.767, 1.842], [8.109, 4.397, 2.649], [1.665, 5.346, 2.591], [2.831, 0.817, 4.353], [1.163, 5.93, 6.24], [5.444, 3.526, 8.142]], "Ti": [[6.215, 10.857, 4.616], [5.693, 6.754, 4.501], [1.554, 2.49, 0.596], [3.654, 3.953, 5.258], [10.568, 6.502, 8.956], [1.839, 3.461, 8.409], [10.827, 1.285, 6.457], [9.522, 10.276, 4.624], [4.739, 4.101, 1.471]]}}, "structure_relaxed_by_dft": {"cubic_cell_side_angstrom": 10.839, "positions_angstrom": {"O": [[3.533, 4.985, 2.481], [1.875, 6.264, 1.02], [6.701, 10.027, 6.044], [10.251, 10.506, 6.317], [4.612, 7.7, 0.032], [2.672, 9.212, 9.596], [3.167, 8.635, 1.733], [8.79, 5.505, 7.383], [10.64, 1.681, 0.856], [4.919, 5.269, 4.903], [6.843, 4.468, 9.044], [8.03, 6.379, 3.303], [6.38, 7.376, 8.801], [4.639, 8.031, 4.794], [4.234, 0.007, 5.309], [5.037, 10.682, 0.229], [5.667, 7.214, 2.608], [10.389, 6.011, 5.129], [6.857, 10.221, 8.871], [3.741, 0.494, 8.529], [5.764, 2.082, 9.478], [0.839, 5.089, 8.007], [4.722, 8.792, 7.31], [2.312, 4.142, 6.526], [3.74, 2.58, 0.832], [0.989, 9.061, 0.78], [0.925, 7.528, 3.142], [4.779, 5.217, 7.889], [9.453, 1.412, 4.877], [7.292, 1.272, 0.993], [2.219, 0.441, 2.461], [8.541, 8.488, 7.291], [9.124, 7.573, 9.616], [9.542, 2.773, 6.977], [8.393, 4.188, 0.819], [3.544, 3.09, 8.874], [7.104, 2.916, 7.143], [6.281, 4.12, 2.555], [10.646, 10.118, 3.195], [8.822, 2.717, 2.75], [2.43, 7.273, 6.249], [8.947, 10.309, 10.797], [1.285, 3.472, 10.157], [9.371, 8.303, 4.662], [6.867, 8.983, 0.85], [6.619, 1.71, 4.687], [2.195, 0.931, 10.438], [7.013, 7.12, 5.838], [1.401, 1.39, 5.187], [0.151, 10.007, 9.22], [3.168, 6.482, 9.373], [1.123, 1.714, 7.918], [3.63, 2.558, 3.935], [7.842, 10.356, 3.725], [9.558, 8.04, 1.471], [1.976, 5.234, 4.461], [2.362, 9.573, 4.338], [5.13, 4.988, 0.106], [10.751, 7.208, 7.201], [1.366, 3.499, 2.146], [4.625, 2.981, 6.356], [5.239, 10.147, 2.962], [8.693, 2.322, 9.701], [9.729, 4.783, 9.613], [0.712, 7.355, 9.876], [10.308, 5.374, 2.565], [2.068, 9.951, 6.971], [8.126, 4.266, 4.726]], "Ta": [[10.161, 8.834, 10.523], [1.865, 10.671, 8.701], [8.869, 2.322, 0.814], [8.065, 2.612, 5.483], [2.548, 7.722, 10.741], [8.539, 3.818, 8.526], [8.96, 6.986, 6.206], [9.816, 7.198, 3.075], [7.072, 10.557, 10.734], [4.186, 1.287, 10.166], [3.402, 8.938, 6.005], [1.497, 9.412, 2.616], [5.054, 6.226, 9.518], [6.686, 8.858, 7.586], [5.153, 8.722, 1.715], [8.106, 4.502, 2.684], [1.527, 5.293, 2.572], [2.873, 0.852, 4.22], [1.189, 5.88, 6.219], [5.364, 3.422, 8.05]], "Ti": [[6.183, 10.778, 4.498], [5.812, 6.752, 4.448], [1.493, 2.344, 0.684], [3.668, 3.982, 5.169], [10.36, 6.352, 8.892], [1.808, 3.437, 8.387], [10.773, 1.322, 6.369], [9.428, 10.276, 4.524], [4.677, 4.036, 1.582]]}}, "run_times": ["melt and quench on the learned potential PET-MAD-S 1.6, 3 runs (97 atoms): 3,401 to 7,222 s each on 4 vCPUs (AMD EPYC, Intel Xeon).", "r²SCAN+rVV10 relaxation in VASP, 6 runs (97 atoms): 740 to 2,832 s each on 16 vCPUs (AMD EPYC, Intel Xeon).", "r²SCAN response to a field in VASP, 4 runs (97 atoms): 2,184 to 2,732 s each on 16 vCPUs (AMD EPYC).", "r²SCAN response to a field in VASP (again, by damped steps, as the Born charges had missed their sum rule) (97 atoms): 1,974 s on 16 vCPUs (Intel Xeon).", "r²SCAN+rVV10 force constants in VASP, 4 runs (97 atoms): 536 to 880 s each on 16 vCPUs (AMD EPYC, Intel Xeon).", "r²SCAN+rVV10 elastic constants in VASP, 5 runs (97 atoms): 942 to 1,656 s each on 16 vCPUs (AMD EPYC, Intel Xeon).", "HSE06 levels in VASP, 4 runs (97 atoms): 208 to 410 s each on 16 vCPUs (AMD EPYC, Intel Xeon).", "r²SCAN optical spectrum in VASP, 4 runs (97 atoms): 581 to 1,254 s each on 16 vCPUs (AMD EPYC).", "melt and quench on the learned potential PET-MAD-S 1.6 (with VASP's single points, to correct its pressure), 3 runs (97 atoms): 4,933 to 11,168 s each on 4 vCPUs (AMD EPYC).", "r²SCAN+rVV10 elastic constants in VASP, with no result: 1,312 s on 16 vCPUs (AMD EPYC)."]}